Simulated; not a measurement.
{"formula": "W8Mn", "space_group": "I4/mmm", "property": "magnetocrystalline anisotropy and orbital moments", "method": {"name": "r²SCAN with spin–orbit coupling, in the projected form, by second variation, summed by tetrahedra", "program": "dft", "known_error": "On 20 ferromagnetic metals in our tests, given their measured structures and orders, it had the measured easy direction for 16 and the anisotropy constant within a factor of two for 10, but another order can reverse its sign. r²SCAN has no unique form for spins that can tilt. On 60 random magnets with small cells, in the DFT code but with smearing, older PAW data and coarser k-meshes, the spin–orbit part in its multicollinear form, which we trust less, differed from the projected form's by a median of 21%, and had the other sign for 6. In the projected form, second variation came within 10% of self-consistent runs for 56 of the 58 of those that had both."}, "notes": ["With so heavy an element, second variation can be a third off a self-consistent result.", "The anisotropy is for 0 K, and includes the dipolar energy. We haven't tested the orbital moments against measurements.", "An element's sites are numbered as they come in the structure.", "The remaining notes are on the crystal's structure and ground state.", "r²SCAN can give a metal moments that are too large, or that the real one lacks, and can choose the wrong order."], "caution": "The crystal's structure or ground state is in some doubt; see the notes after the results.", "values": {"anisotropy_constant_MJ_per_m3": -3.72, "anisotropy_energy_meV_per_magnetic_atom": -3.3, "easy_plane_at_right_angles_to": "c", "direction_is_clear_of_the_k_point_error": true, "field_that_turns_it_out_of_the_plane_T": 46, "spin_magnetisation_T": 0.2, "orbital_moments_μB": {"spins along c": {"W1": 0.021, "W2": -0.002, "Mn": 0.122}, "spins along [110]": {"W1": 0.027, "W2": -0.002, "Mn": 0.111}}}, "structure": {"cell": {"a": 9.419, "c": 3.166}, "sites": [["W", "8h", 0.3344, 0.3344, 0], ["W", "8i", 0.331, 0, 0], ["Mn", "2a", 0, 0, 0]], "relaxed_in": "r²SCAN", "starting_structure": "a calculated one from the Alexandria database"}, "ground_state": {"method": "r²SCAN", "program": "dft", "energy_above_hull_meV_per_atom": 84, "magnetic_order": "ferromagnetic", "kind_of_order_is_decided_in_this_method": false}, "notes_on_the_results": {"notes": ["Spin–orbit coupling is added to the collinear state by second variation. In r²SCAN the spin moments within atomic spheres are W1 −0.10, Mn 3.00 μB.", "The spins lie in the plane at right angles to c. Along c they cost 3.26 meV per magnetic atom more, so K = −3.72 MJ/m³, to within about 0.15 from the k-points and how they are summed.", "In meV per magnetic atom, the energy along [110] less that along c is made of −3.31 from spin–orbit coupling in second variation with smearing, +0.01 from removing the smearing and +0.04 from the dipolar fields between the atoms (without a sample's shape). Half the change in each element's spin–orbit energy is W −3.32, Mn +0.04. That splits what two elements cause together equally between them, and would add up to the first part if second order were exact.", "Orbital moments are means over a site's atoms, projected on orthogonalised (Löwdin) atomic orbitals, in second variation, and positive where parallel to the atom's spin.", "As a magnet it has no easy axis, and so no magnetic hardness.", "The dipolar part is summed over the spin density of the run without spin–orbit coupling. It leaves out each atom's field on itself, taking an atom to be all the points that lie nearest to it.", "In its projected form, r²SCAN sees the spin density only along the direction that is being tested, so a tilt of the spins away from that direction has no exchange field.", "The finest k-mesh has 3,000 points. The directions' energies are summed on it by tetrahedra, which have no smearing but converge more slowly with the k-mesh. The density, the spin and orbital moments and the elements' shares have a Gaussian smearing of 0.1 eV. The PAW data and the cutoff, of 528 eV, are the defaults of the DFT code.", "The remaining notes are on the crystal's structure and ground state.", "The magnetic order is undecided, since the lowest states are too close to rank with confidence."]}, "run_times": {"this_property": ["r²SCAN single point (9 atoms, 375 k-points, spin-polarised): 44 s on 4 vCPUs (Intel Xeon).", "NumPy and SciPy, dipolar sum over the spin density: 8 s on 4 vCPUs (Intel Xeon).", "r²SCAN single point with force-theorem magnetic anisotropy, continued from the converged state (9 atoms, 375 k-points, 3,000-point k-mesh for the non-self-consistent bands, spin-polarised): 8.4 min on 4 vCPUs (Intel Xeon).", "Together these used 37 vCPU-minutes."]}}